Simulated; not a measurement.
{"title": "On Ir(111) with an adatom, one Ir atom takes 2 Cl and then 1 CO", "sort": "ligands on a metal's adatom", "process": "A model of a step in thermal atomic layer etching. Materials and reagents are varied systematically, so this pair needn't be a known or workable etch.", "surface": "Ir(111) with an adatom. The reacting atom is the added Ir. It starts with 3 Ir as neighbours.", "notation": "Each energy is that of its equation's right side less the left, so it's negative where energy is released. What isn't in square brackets is a gas.", "series": [{"series": "On metals with an adatom, a metal atom takes 2 Cl and then 1 CO", "what_changes": "the surface", "here": "Ir(111) with an adatom"}, {"series": "On a face-centred cubic metal's (111) face with an adatom, a metal atom takes 2 Cl and then 1 CO", "what_changes": "the metal", "here": "Ir"}, {"series": "On Ir(111) with an adatom, one Ir atom takes 2 Cl and then one CO after another", "what_changes": "their number", "here": 1}], "method": {"slab": "The slab was cut from the crystal at r²SCAN+rVV10's lattice, with 3 atomic layers, of which the lowest is held at the bulk's places. One further atom sits where the crystal would go on. For this record DFT relaxed all but the 25 held atoms of the slab's 76 (Ir₇₆), in a periodic cell of 13.55 by 13.55 Å at 60° (1.59 nm²) that is 25 Å high.", "dft": "Plane-wave PAW DFT in our DFT code, with a cutoff of 570 eV (around which the plane waves fade out), a 3×3 mesh of k-points centred on Γ, Gaussian smearing of 0.1 eV and a dipole correction. Each gas is one molecule in a box, at the same cutoff. Structures were converged on r²SCAN+rVV10's own forces, to 0.03 eV/Å unless a doubt says otherwise, by our optimiser, in which a learned potential only chooses the next point. Each energy is then a single point with a search for lower electronic states, magnetic ones included. The values in rev-vdW-DF2 and RPBE are such single points on r²SCAN+rVV10's structures, and not those methods' own minima or saddles. RPBE has no dispersion term, so can put a state that dispersion binds, as it does a large adsorbed molecule, far too high.", "search": "Each changed surface was searched with the potential PET-MAD-S 1.6, learned from r²SCAN without spin, with D3(BJ) added, in 144 relaxations from random starts, short hot dynamics and ligands placed anew. The lowest forms were then annealed and ranked again by a second learned potential, for further starts. Only forms in which every ligand is whole and bonded to the reacting atom, and no other metal atom has moved by over 1.6 Å, were counted. Each ligand also had to be no more than 0.3 Å further from the adatom than from the terrace. Molecules' shapes and spins were searched with the learned potential OrbMol-v2. DFT relaxed the lowest one or few of each, and its own lowest is given. A lower form may exist.", "crystal": "The bulk crystal is Ir in the space group Fm-3m, relaxed in r²SCAN+rVV10, with a 21×21×21 mesh of k-points."}, "known_errors": ["This sort of step hasn't been checked against measurements on surfaces.", "A search with twice the effort and another seed led DFT to a form of one of the changed surfaces over 0.1 eV lower in 11 of 46 repeated cases (by up to 1.33 eV). Those repeats were made without any deeper search. On halides, slabs with 1.5 to 2.1 times the atoms changed 12 cases' energies by 0.076 eV on average (2.1% of their mean size), and by at most 0.22. VASP, on the same structures and where it found the same total moments, changed 26 cases' energies by 0.035 eV on average (1.3% of their mean size), and by at most 0.18. A finer k-mesh changed 24 cases' energies by 0.007 eV on average (0.2% of their mean size), and by at most 0.08.", "Molecules and crystals passed our check of the changes between like cases, against measured or tabulated enthalpies, which include the vibrations that these energies lack. r²SCAN+rVV10's mean errors, with their shares of the enthalpies' mean size, were 0.17 eV (5%) for 19 sublimations of halides, 0.10 eV (9%) for 13 gaseous dimers and adducts, 0.31 eV (33%) for 9 gas reactions that each exchange two to four F for Cl (half of it from InF₃ alone) and 0.33 eV (35%) for 4 reactions that form gaseous acetylacetonates. In the first two groups its values mostly lie above the enthalpies. On r²SCAN+rVV10's structures the four shares were 4, 8, 50 and 52% in HSE06-D3(BJ); 11, 10, 39 and 46% in rev-vdW-DF2; 43, 42, 41 and 53% in RPBE; 4, 5, 35 and 24% in ωB97M-V.", "No carbonyl was checked against measurements, and these methods may all bind CO far too strongly. The hybrids bind two CO to gaseous CoCl₂, NiCl₂ and CuCl 24 to 59% more weakly than r²SCAN+rVV10 does.", "Energies are electronic ones, extrapolated to no smearing, with no zero-point, thermal or entropy terms and no spin–orbit coupling. They hold for this slab and coverage, and the slab's size wasn't varied for this case.", "These are differences between minima. No barrier was calculated, nor any decomposition of the ligands, and each gas is the one written molecule, though some would condense or form larger ones."], "values": [{"quantity": "energy to take up the last ligand", "definition": "[the surface with 2 Cl on its Ir atom] + CO → [the surface with 2 Cl and 1 CO on its Ir atom]", "eV": {"r²SCAN+rVV10": -2.33, "rev-vdW-DF2": -2.17, "RPBE": -1.89}, "agreement": "The 2 methods with dispersion agree on the sign, and span 0.16 eV, or 7% of r²SCAN+rVV10's value. RPBE, without dispersion, has the same sign as r²SCAN+rVV10."}, {"quantity": "energy for the atom to leave with its ligands", "definition": "[the surface with 2 Cl and 1 CO on its Ir atom] → [the surface without its Ir atom] + IrCl₂(CO)", "eV": {"r²SCAN+rVV10": 4.33, "rev-vdW-DF2": 3.98, "RPBE": 2.45}, "agreement": "The 2 methods with dispersion agree on the sign, and span 0.35 eV, or 8% of r²SCAN+rVV10's value. RPBE, without dispersion, has the same sign as r²SCAN+rVV10."}, {"quantity": "energy of the whole removal from this site", "definition": "[the starting surface] + 2 HCl + CO → [the surface without its Ir atom] + IrCl₂(CO) + H₂", "eV": {"r²SCAN+rVV10": -0.92, "rev-vdW-DF2": -0.76, "RPBE": -1.01}, "agreement": "The 2 methods with dispersion agree on the sign, and span 0.16 eV, or 17% of r²SCAN+rVV10's value. RPBE, without dispersion, has the same sign as r²SCAN+rVV10."}, {"quantity": "energy of the whole removal from the bulk crystal", "definition": "[one Ir atom's share of the bulk crystal] + 2 HCl + CO → IrCl₂(CO) + H₂", "eV": {"r²SCAN+rVV10": 1.22, "rev-vdW-DF2": 1.23, "RPBE": 0.78}, "agreement": "The 2 methods with dispersion agree on the sign, and span 0.01 eV, or 1% of r²SCAN+rVV10's value. RPBE, without dispersion, has the same sign as r²SCAN+rVV10."}], "notes": ["In the search for the surface with 2 Cl on its Ir atom, DFT met a form 0.14 eV lower in which a ligand was no longer bonded to the reacting atom. That form was passed over, so the state may be metastable.", "In the search for the surface with 2 Cl and 1 CO on its Ir atom, the learned potential met a form 0.23 eV below its own lowest, in which a ligand was no longer bonded to the reacting atom, and which DFT didn't calculate. That form was passed over, so the state may be metastable.", "In rev-vdW-DF2 the atoms' moments differ much from r²SCAN+rVV10's in the starting surface.", "In RPBE the atoms' moments differ much from r²SCAN+rVV10's in the starting surface."], "states": {"about": "All of these are r²SCAN+rVV10's, unless a key names another method. An atom's number is its place in the cell, and a bonded neighbour is any atom within about 1.3 times the sum of the covalent radii. Atoms' moments are Hirshfeld's. Where a molecule has no bound empty level, its LUMO is a state of its box. A d band's centre is taken from 10 eV below the Fermi level to 5 eV above. The dipole is the whole cell's, and is positive where its positive end is on top. Numbers differ from state to state. Positions are those of the reacting atom, its ligands and their bonded neighbours, or of the atoms around a vacancy, with the vacuum along +z.", "each": [{"state": "the starting surface", "formula": "Ir₇₆", "bonded_neighbours_Å": {"Ir76": "Ir64 2.47, Ir63 2.47, Ir68 2.47"}, "bonds_that_tie_it_to_the_surface_Å": {"Ir76": [2.47, 2.47, 2.47]}, "bader_charges_e": {"Ir76": -0.07}, "moments_muB": {"cell": 1.5, "Ir76": 0.87}, "work_function_eV": 5.13, "d_band_centres_from_the_fermi_level_eV": {"Ir76": -1.83}, "dipole_e_Å": 0.3, "positions_Å": "Ir63 8.08 4.66 10.39; Ir64 10.90 4.66 10.39; Ir68 9.49 7.10 10.39; Ir76 9.49 5.48 12.26"}, {"state": "the surface with 2 Cl on its Ir atom", "formula": "Ir₇₆Cl₂", "other_starts_relaxed_by_dft_lie_higher_by_eV": [0.0, 0.11], "bonded_neighbours_Å": {"Ir76": "Cl78 2.28, Cl77 2.28, Ir64 2.49, Ir63 2.49, Ir59 2.89"}, "bonds_that_tie_it_to_the_surface_Å": {"Ir76": [2.49, 2.49, 2.89]}, "ligands'_bonds_to_metal_atoms_Å": ["Cl: Cl77–Ir68 2.45, Cl77–Ir76 2.28", "Cl: Cl78–Ir59 2.48, Cl78–Ir76 2.28"], "rise_from_its_starting_place_Å": 0.1, "bader_charges_e": {"Ir76": 0.34, "Cl77": -0.38, "Cl78": -0.39, "sum over the ligands": -0.77}, "work_function_eV": 5.28, "d_band_centres_from_the_fermi_level_eV": {"Ir76": -2.16}, "dipole_e_Å": 0.17}, {"state": "the surface with 2 Cl and 1 CO on its Ir atom", "formula": "Ir₇₆COCl₂", "other_starts_relaxed_by_dft_lie_higher_by_eV": [0.23, 0.25], "bonded_neighbours_Å": {"Ir76": "C78 1.98, Cl77 2.26, Cl80 2.45, Ir67 2.54, Ir68 2.54, Ir63 2.70"}, "bonds_that_tie_it_to_the_surface_Å": {"Ir76": [2.54, 2.54, 2.7]}, "ligands'_bonds_to_metal_atoms_Å": ["Cl: Cl77–Ir76 2.26", "CO: C78–Ir63 2.04, C78–Ir76 1.98", "Cl: Cl80–Ir72 2.37, Cl80–Ir76 2.45"], "rise_from_its_starting_place_Å": 0.15, "bader_charges_e": {"Ir76": 0.52, "Cl77": -0.4, "C78": 0.9, "Cl80": -0.38, "sum over the ligands": -1.01}, "work_function_eV": 5.93, "d_band_centres_from_the_fermi_level_eV": {"Ir76": -2.21}, "dipole_e_Å": -0.4, "positions_Å": "Ir63 8.13 4.69 10.47; Ir67 6.72 7.04 10.34; Ir68 9.54 7.04 10.34; Ir72 8.13 9.40 10.38; Ir76 8.13 6.58 12.41; Cl77 8.12 6.55 14.67; C78 8.12 4.61 12.51; O79 8.11 3.74 13.30; Cl80 8.13 9.01 12.71"}, {"state": "CO", "formula": "CO", "bader_charges_e": {"C1": 1.21}}, {"state": "the surface without its Ir atom", "formula": "Ir₇₅", "work_function_eV": 5.44, "dipole_e_Å": 0.0}, {"state": "IrCl₂(CO)", "formula": "IrCOCl₂", "bonded_neighbours_Å": {"Ir1": "C4 1.76, Cl3 2.21, Cl2 2.21"}, "bader_charges_e": {"Ir1": 0.8, "Cl2": -0.39, "Cl3": -0.39, "C4": 1.13}, "moments_muB": {"molecule": 1.0, "Ir1": 0.68, "Cl2": 0.18, "Cl3": 0.18}, "homo_lumo_gap_eV": {"r²SCAN+rVV10": 1.43}, "positions_Å": "Ir1 6.88 8.02 7.93; Cl2 6.25 6.55 6.40; Cl3 6.74 9.43 9.63; C4 8.60 8.15 7.56; O5 9.72 8.23 7.32"}, {"state": "HCl", "formula": "HCl", "bonded_neighbours_Å": {"H1": "Cl2 1.28"}, "bader_charges_e": {"H1": 0.29, "Cl2": -0.29}}, {"state": "H₂", "formula": "H₂", "bonded_neighbours_Å": {"H1": "H2 0.74"}, "bader_charges_e": {"H1": 0.0, "H2": 0.0}}]}, "run_times": ["r²SCAN+rVV10 relaxation in our DFT code, with the learned potential PET-MAD choosing the steps, 8 runs (76 to 80 atoms): 529 to 2,391 s each on 32 vCPUs (AMD EPYC, Intel Xeon).", "r²SCAN+rVV10 single point in our DFT code, with a search for lower electronic states, 8 runs (76 to 80 atoms): 767 to 1,916 s each on 32 vCPUs (AMD EPYC, Intel Xeon).", "rev-vdW-DF2 single point in our DFT code, with a search for lower electronic states (76 atoms): 478 s on 32 vCPUs (AMD EPYC).", "RPBE single point in our DFT code, with a search for lower electronic states (76 atoms): 606 s on 32 vCPUs (Intel Xeon).", "search for low forms with the learned potential PET-MAD and D3(BJ), 4 runs (75 to 80 atoms): 681 to 1,836 s each on 16 vCPUs (AMD EPYC, Intel Xeon).", "anneals by molecular dynamics, and relaxations with a learned potential, and not DFT, 3 runs (75 to 80 atoms): 46 to 82 s each on one shared H100.", "rev-vdW-DF2 single point in our DFT code, with a search for lower electronic states, 3 runs (75 to 80 atoms): 923 to 1,163 s each on 16 vCPUs (AMD EPYC).", "RPBE single point in our DFT code, with a search for lower electronic states, 3 runs (75 to 80 atoms): 680 to 901 s each on 16 vCPUs (AMD EPYC).", "search for a molecule's low forms with the learned potential OrbMol-v2, 4 runs (2 to 5 atoms): 7 to 37 s each on 8 vCPUs (AMD EPYC).", "r²SCAN+rVV10 relaxation of a molecule in our DFT code, with the learned potential OrbMol-v2 choosing the steps, 4 runs (2 to 5 atoms): 10 to 109 s each on 16 vCPUs (AMD EPYC).", "r²SCAN+rVV10 single point of a molecule in our DFT code, with a search for lower electronic states, 3 runs (2 atoms): 36 to 37 s each on 8 vCPUs (AMD EPYC).", "rev-vdW-DF2 single point of a molecule in our DFT code, with a search for lower electronic states, 3 runs (2 atoms): 16 to 21 s each on 8 vCPUs (AMD EPYC).", "RPBE single point of a molecule in our DFT code, with a search for lower electronic states, 3 runs (2 atoms): 8 to 11 s each on 8 vCPUs (AMD EPYC).", "r²SCAN+rVV10 relaxation in our DFT code, with the learned potential PET-MAD choosing the steps (75 atoms): 229 s on 16 vCPUs (AMD EPYC).", "r²SCAN+rVV10 single point in our DFT code, with a search for lower electronic states (75 atoms): 2,100 s on 16 vCPUs (AMD EPYC).", "r²SCAN+rVV10 single point of a molecule in our DFT code, with a search for lower electronic states (5 atoms): 67 s on 16 vCPUs (AMD EPYC).", "rev-vdW-DF2 single point of a molecule in our DFT code, with a search for lower electronic states (5 atoms): 36 s on 16 vCPUs (AMD EPYC).", "RPBE single point of a molecule in our DFT code, with a search for lower electronic states (5 atoms): 21 s on 16 vCPUs (AMD EPYC).", "r²SCAN+rVV10 single point of the bulk crystal in our DFT code, with a search for lower electronic states (1 atoms): 9 s on 16 vCPUs (AMD EPYC).", "rev-vdW-DF2 single point of the bulk crystal in our DFT code, with a search for lower electronic states (1 atoms): 8 s on 16 vCPUs (AMD EPYC).", "RPBE single point of the bulk crystal in our DFT code, with a search for lower electronic states (1 atoms): 6 s on 16 vCPUs (AMD EPYC)."]}